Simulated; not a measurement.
{"formula": "TiZnSn", "space_group": "Amm2", "property": "orbital make-up of the electronic states", "method": {"name": "r²SCAN, with Löwdin's projections of the states", "program": "our DFT code", "known_error": "In our tests on 61 crystals, our DFT code and VASP agreed within 0.05 eV on a centre and 1 point on a share nine times in ten, but another choice of orbitals often changes a share by 10 to 60% of itself, and typically moves a centre by 0.1 eV, or by 0.3 for an early metal's d and 0.7 for a metal's p."}, "notes": ["Our DFT code projects the states on free atoms' orbitals, made orthogonal by Löwdin's method, and our own script averages over energy, so counts and shares are approximate.", "A shell's centre is the mean energy of the middle 80% of its filled states, over all its element's atoms, and its marks are the means around their 10% and 90% points. Its count includes its share of the bonds, so a formally empty shell has one too.", "In our tests against measurement (in arXiv:1505.05245 and arXiv:2007.11150), r²SCAN put the d states of Zn and Cd 1.6 to 3.2 eV too high.", "Energies are from the Fermi level, and states are counted down to −17 eV. A shell may have gaps between its marks, so its centre is a mean and needn't be a level. Weight in a distant band can pull a mark far out, and the centre too.", "Densities of states are of both spins, and are converged to about 5%, except beside narrow peaks and in dips. Those at the Fermi level are averaged over about 0.1 eV, so beside a steep edge they take in its tail.", "The rest of the states lies in shells that aren't named, such as most elements' outer s, or in no orbital, as between the atoms. Most metals' empty p shells aren't projected on, so their neighbours' counts and shares take in part of that weight.", "These states are calculated without spin–orbit coupling, which would split Sn 5p."], "values": {"filled_shells": {"Ti 3d": {"electrons_per_atom": 3.2, "centre_eV": -1.58, "lower_mark_eV": -4.8, "upper_mark_eV": -0.2}, "Zn 3d": {"electrons_per_atom": 9.9, "centre_eV": -7.71, "lower_mark_eV": -8.0, "upper_mark_eV": -7.3}, "Sn 5s": {"electrons_per_atom": 1.5, "centre_eV": -8.15, "lower_mark_eV": -10.5, "upper_mark_eV": -3.8}, "Sn 5p": {"electrons_per_atom": 3.3, "centre_eV": -3.69, "lower_mark_eV": -7.7, "upper_mark_eV": -1.3}}, "states_at_the_fermi_level_per_eV_per_atom": 0.47, "mean_states_per_eV_per_atom_in_ranges_from_the_fermi_level": {"−1.5 to 0 eV": 0.56, "−0.3 to 0 eV": 0.57, "0 to 0.3 eV": 0.37, "0 to 1.5 eV": 0.83}, "shares_at_the_fermi_level_percent": {"Ti 3d": 78, "Sn 5p": 9, "Sn 5s": 1, "Zn 3d": 1, "the rest": 10}, "states_at_the_fermi_level_per_eV_per_atom_of_its_element": {"Ti 3d": 1.1, "Zn 3d": 0.011, "Sn 5s": 0.016, "Sn 5p": 0.13}}, "structure": {"cell": {"a": 4.119, "b": 4.06, "c": 12.694}, "sites": [["Ti", "2a", 0, 0, 0], ["Ti", "2a", 0, 0, 0.3077], ["Zn", "2a", 0, 0, 0.6441], ["Zn", "2b", 0.5, 0, 0.4871], ["Sn", "2b", 0.5, 0, 0.1497], ["Sn", "2b", 0.5, 0, 0.8419]], "relaxed_in": "r²SCAN", "starting_structure": "a calculated one from the Alexandria database"}, "ground_state": {"method": "r²SCAN", "program": "our DFT code", "energy_above_hull_meV_per_atom": 74, "magnetic_order": "none"}, "notes_on_the_results": {"notes": ["Within 1.5 eV of the Fermi level the density of states, per eV and atom and averaged over about 0.1 eV, is highest (1.39) at the upper end of that range. Within 1.5 eV of the Fermi level it is lowest (0.33) at +0.25 eV."]}, "run_times": {"this_property": ["Our DFT code, r²SCAN single point with density of states (6 atoms, 9×9×9 k-mesh, 4,624-point k-mesh for the density of states): 54 s on 16 vCPUs (Intel Xeon)."]}}